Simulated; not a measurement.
{"material": "amorphous Ni₅₁Cu₃₀P₁₉", "family": "amorphous metals", "design": {"base": "Ni", "second": "P", "second_percent": 19, "third": "Cu", "third_percent": 30, "fourth": null, "fourth_percent": 0}, "nominal_atomic_percent": {"Cu": 30.0, "Ni": 51.0, "P": 19.0}, "method": "One cell of this glass, which learned potentials quenched from the melt and DFT then relaxed. One cell's values scatter about the glass's. So fast a quench leaves more disorder than a real glass has, and the composition may really crystallise or unmix. VASP then calculated the cells in r²SCAN at one k-point, without spin. A cell counts as relaxed if no force is over 0.15 eV/Å. For the moduli, our DFT code relaxed the atoms of this cell further, to a tolerance of 0.01 eV/Å, in r²SCAN at one k-point, at VASP's volume and with spin treated as in VASP. No atom moved by more than 0.04 Å. Our DFT code then relaxed the atoms again under each of six strains, at ±1%. A cell gives no moduli if an atom then moves by over 0.15 Å. One k-point is coarse for a metal, so a finer mesh could move the moduli either way. The moduli are Voigt's averages, an upper bound. Neighbours are counted within the mean of their solid-angle shells (but within 0.4 Å of the sum of their covalent radii for a pair of B or P with B, Si, P or Ge), and their means are over the atoms. The mean bond length averages each kind of bond's median. The formation energy is from the elements' crystals and molecules, whose runs had their own cutoff and k-meshes, with no correction.", "check_against_measurements": {"summary": "Against measurements on amorphous metals, this method's mean error, and its root-mean-square error in a change, were: density 3% high and 9% (31 cases); Young's modulus 9% low and 17% (58 cases, and 2 with no value). Over amorphous materials of all sorts, they were 1% high and 2% for 50 bond lengths, and 1% high and 13% for 53 coordination numbers. No formation energy or thermal conductivity was compared. Magnetisations were compared almost only for alloys rich in Fe, Co and Ni. The spins start parallel, so a dilute alloy can keep a moment here and really be no ferromagnet, as Co₄₅Y₅₅ did, with 0.12 T. Moduli for which DFT relaxed the atoms under strain, as here, weren't compared with measurements. In those that were, a learned potential proposed how the atoms shift, which relaxes them less fully, and so gives stiffer values. So this record's method is probably further below measured moduli, on average, than that comparison shows.", "properties": {"density": {"bar": "missed, with an error in a change of 9%, against a bar of 5.5% and 80% for predicting no change", "least_change_taken_as_resolved": "10%"}, "Young's modulus": {"bar": "unchecked", "least_change_taken_as_resolved": "22%"}}}, "atoms_in_the_cell": {"Cu": 31, "Ni": 52, "P": 19}, "density_g_per_cm3": 8.162, "youngs_modulus_gpa": 107.372, "mean_coordination": 11.843, "mean_bond_length_angstrom": 2.49, "formation_energy_ev_per_atom": -0.201, "bulk_modulus_gpa": 180.332, "shear_modulus_gpa": 38.326, "failures": [], "structure_from_the_learned_potential": {"cubic_cell_side_angstrom": 10.472, "positions_angstrom": {"Cu": [[6.308, 5.175, 7.763], [7.278, 0.278, 4.671], [5.687, 9.65, 2.361], [3.016, 9.417, 1.522], [6.427, 3.45, 5.936], [7.243, 4.247, 10.037], [8.053, 3.57, 7.853], [1.108, 2.931, 0.477], [2.832, 7.484, 7.44], [6.415, 6.603, 9.705], [4.241, 2.561, 5.236], [7.225, 8.025, 1.13], [1.357, 1.81, 8.407], [8.461, 6.989, 4.397], [4.697, 3.426, 7.695], [3.642, 3.139, 2.785], [4.053, 5.813, 8.704], [3.738, 1.436, 8.605], [6.547, 8.465, 5.217], [6.182, 2.201, 9.208], [5.733, 5.324, 1.445], [7.941, 6.843, 6.867], [6.182, 7.156, 3.081], [7.975, 9.1, 3.146], [4.879, 4.036, 10.083], [2.1, 0.43, 10.292], [8.2, 1.683, 6.34], [1.743, 1.31, 2.279], [5.824, 1.295, 7.005], [2.904, 0.691, 6.384], [2.436, 3.158, 6.756]], "Ni": [[5.816, 2.275, 1.194], [4.672, 9.708, 7.854], [2.536, 7.318, 0.028], [5.414, 7.35, 7.206], [0.575, 4.987, 5.054], [8.679, 8.439, 8.684], [7.848, 2.639, 4.052], [0.273, 5.801, 0.499], [7.767, 0.94, 2.211], [4.86, 7.924, 0.685], [8.716, 9.782, 0.463], [10.307, 10.436, 9.092], [10.451, 7.086, 6.323], [10.317, 3.881, 9.05], [8.542, 9.601, 6.467], [3.282, 0.097, 3.839], [1.511, 8.696, 3.263], [0.639, 8.911, 0.601], [7.691, 3.556, 1.852], [9.764, 7.657, 2.266], [8.248, 5.885, 1.134], [1.493, 2.172, 4.719], [8.801, 1.974, 10.297], [4.711, 0.217, 0.059], [10.131, 10.18, 2.555], [2.65, 3.7, 9.082], [9.906, 8.948, 4.663], [1.528, 5.351, 7.333], [1.592, 9.002, 5.822], [7.77, 0.433, 8.534], [6.37, 9.171, 9.661], [0.284, 0.529, 6.584], [9.846, 2.361, 2.161], [9.611, 1.044, 4.446], [9.663, 5.054, 2.948], [5.834, 3.827, 3.538], [4.062, 5.451, 3.604], [8.58, 4.618, 5.431], [8.808, 5.908, 9.06], [1.352, 3.879, 2.881], [2.353, 6.713, 5.056], [1.645, 6.326, 2.466], [2.805, 4.791, 0.834], [3.856, 7.993, 3.341], [3.942, 8.926, 5.687], [2.089, 9.656, 8.213], [10.331, 3.109, 6.557], [6.363, 5.78, 5.185], [3.426, 2.367, 0.472], [4.032, 5.181, 6.199], [5.56, 1.436, 3.499], [0.531, 7.426, 8.919]], "P": [[4.609, 7.0, 5.148], [0.336, 6.992, 4.087], [1.078, 0.061, 4.349], [3.651, 8.981, 9.609], [7.477, 5.16, 3.359], [6.942, 0.594, 0.212], [5.022, 0.216, 5.223], [9.997, 3.194, 4.25], [9.353, 7.568, 0.09], [0.04, 8.978, 7.399], [9.554, 1.784, 8.151], [9.779, 5.203, 7.216], [4.091, 1.009, 1.987], [2.618, 4.249, 4.717], [3.708, 6.522, 1.756], [0.006, 0.665, 0.73], [9.454, 4.024, 0.662], [1.777, 5.583, 9.432], [6.809, 9.011, 7.572]]}}, "structure_relaxed_by_dft": {"cubic_cell_side_angstrom": 10.451, "positions_angstrom": {"Cu": [[6.256, 5.123, 7.762], [7.348, 0.266, 4.614], [5.622, 9.578, 2.545], [3.0, 9.42, 1.519], [6.428, 3.409, 5.914], [7.243, 4.242, 10.01], [8.06, 3.581, 7.817], [1.139, 2.964, 0.495], [2.813, 7.504, 7.468], [6.341, 6.571, 9.701], [4.217, 2.553, 5.203], [7.18, 8.029, 1.102], [1.364, 1.806, 8.384], [8.467, 6.953, 4.424], [4.675, 3.353, 7.636], [3.634, 3.117, 2.751], [4.014, 5.799, 8.673], [3.741, 1.372, 8.583], [6.529, 8.444, 5.175], [6.212, 2.189, 9.134], [5.639, 5.254, 1.432], [7.898, 6.787, 6.868], [6.163, 7.11, 3.041], [7.954, 9.026, 3.109], [4.885, 4.001, 9.996], [2.066, 0.448, 10.297], [8.22, 1.672, 6.318], [1.744, 1.328, 2.285], [5.818, 1.23, 6.95], [2.913, 0.681, 6.354], [2.431, 3.139, 6.751]], "Ni": [[5.827, 2.248, 1.185], [4.659, 9.633, 7.818], [2.527, 7.288, 0.015], [5.388, 7.304, 7.169], [0.549, 5.027, 5.043], [8.676, 8.428, 8.66], [7.82, 2.627, 4.013], [0.236, 5.795, 0.531], [7.769, 0.925, 2.188], [4.837, 7.98, 0.724], [8.693, 9.752, 0.442], [10.283, 10.439, 9.096], [10.393, 7.106, 6.328], [10.344, 3.915, 9.034], [8.522, 9.552, 6.452], [3.297, 0.136, 3.844], [1.505, 8.729, 3.262], [0.634, 8.893, 0.637], [7.669, 3.538, 1.837], [9.763, 7.627, 2.271], [8.153, 5.888, 1.179], [1.503, 2.211, 4.697], [8.783, 1.994, 10.251], [4.726, 0.204, 0.062], [10.069, 10.168, 2.577], [2.647, 3.689, 9.05], [9.868, 8.984, 4.656], [1.56, 5.357, 7.309], [1.582, 8.974, 5.837], [7.779, 0.405, 8.494], [6.362, 9.161, 9.627], [0.273, 0.524, 6.57], [9.828, 2.357, 2.122], [9.648, 1.11, 4.431], [9.649, 5.036, 2.896], [5.807, 3.841, 3.544], [3.981, 5.427, 3.565], [8.57, 4.572, 5.403], [8.78, 5.899, 9.064], [1.369, 3.938, 2.884], [2.345, 6.701, 5.09], [1.622, 6.378, 2.445], [2.852, 4.778, 0.834], [3.822, 7.985, 3.34], [3.918, 8.878, 5.665], [2.082, 9.696, 8.216], [10.333, 3.121, 6.548], [6.359, 5.744, 5.175], [3.447, 2.353, 0.435], [4.03, 5.171, 6.21], [5.574, 1.451, 3.498], [0.502, 7.37, 8.928]], "P": [[4.601, 6.951, 5.103], [0.359, 7.036, 4.114], [1.104, 0.083, 4.391], [3.651, 8.952, 9.584], [7.47, 5.148, 3.336], [6.941, 0.596, 0.186], [5.086, 0.134, 5.155], [9.998, 3.226, 4.227], [9.302, 7.556, 0.097], [0.059, 8.966, 7.439], [9.55, 1.8, 8.143], [9.77, 5.209, 7.206], [4.105, 0.998, 1.975], [2.589, 4.255, 4.758], [3.683, 6.544, 1.742], [10.443, 0.661, 0.753], [9.411, 4.043, 0.646], [1.725, 5.536, 9.439], [6.795, 8.95, 7.554]]}}, "run_times": ["tight r²SCAN relaxation in our DFT code, 6 runs (98 to 102 atoms): 19 to 73 s each on 16 vCPUs (AMD EPYC, Intel Xeon).", "r²SCAN relaxations in our DFT code at a strain of each sign, 31 runs (98 to 102 atoms): 39 to 137 s each on 16 vCPUs (AMD EPYC, Intel Xeon)."]}